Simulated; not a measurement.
{"formula": "Fe6RhSi", "space_group": "P4/mmm", "property": "magnetic ground state among collinear orders", "method": {"name": "r²SCAN", "program": "dft", "known_error": "On metals of V to Ni other than oxides and halides in our tests, it told rightly whether a magnet has a net moment or is an antiferromagnet in 82 of 96, made strong magnets' net moments 14% too large on average, and gave moments to 13 of 22 that have no magnetic order. Its competing phases and elements may have used any of our builds. Put on one zero, their energies agreed within 0.13 meV per atom in nine of ten, but about one magnetic run in fifty ended in another state."}, "notes": ["The moments are spins alone, and a site's is that within a sphere whose radius is about 0.4 of its atom's shortest bond.", "A label such as Fe1 counts that element's sites, in the structure's order.", "Moments that are too large can reverse the polarisation's sign, as they do in iron.", "r²SCAN puts the magnetic metals Cr, Fe and Co too low in energy beside many of their compounds, so one that has been made can seem unstable, most of all where that element is among its competing phases.", "In our tests r²SCAN made most magnetic metals' net moments too large, a few by over half. A weak moment can be several times too large, and even a large one may not be real."], "caution": "Some of these results are doubtful; see the notes after them.", "values": {"magnetic_order": "ferromagnetic", "kind_of_order_is_decided_in_this_method": true, "net_moment_μB_per_formula_unit": 16.99, "magnetisation_T": 2.05, "site_moments_μB": {"Fe1": 2.71, "Fe2": 2.77, "Fe3": 2.81, "Rh": 1.07, "Si": -0.11}, "spin_polarisation_at_fermi_level_percent": -49, "list_of_orders": [{"order": "parallel spins", "energy_meV_per_magnetic_atom": 0}, {"order": "spins opposed in half of the Fe1–Fe3 pairs at 2.49 Å, none of the Fe2–Fe3 pairs at 2.52 Å and none of the Fe3–Rh pairs at 2.52 Å", "energy_meV_per_magnetic_atom": 80}, {"order": "spins opposed in 1/4 of the Fe1–Fe3 pairs at 2.49 Å, 1/4 of the Fe2–Fe3 pairs at 2.52 Å and 1/4 of the Fe3–Rh pairs at 2.52 Å (0.5 μB on Rh)", "energy_meV_per_magnetic_atom": 132}, {"order": "spins opposed in all of the Fe1–Fe3 pairs at 2.49 Å, none of the Fe2–Fe3 pairs at 2.52 Å and none of the Fe3–Rh pairs at 2.52 Å", "energy_meV_per_magnetic_atom": 242}]}, "structure": {"cell": {"a": 4.062, "c": 5.858}, "sites": [["Fe", "1a", 0, 0, 0], ["Fe", "1d", 0.5, 0.5, 0.5], ["Fe", "4i", 0, 0.5, 0.2464], ["Rh", "1b", 0, 0, 0.5], ["Si", "1c", 0.5, 0.5, 0]], "relaxed_in": "r²SCAN", "starting_structure": "a calculated one from the Open Quantum Materials Database"}, "ground_state": {"method": "r²SCAN", "program": "dft", "energy_above_hull_meV_per_atom": 106}, "notes_on_the_results": {"notes": ["By their coarse meshes of k-points, the list's energies can be several meV off.", "The polarisation is averaged over about 0.1 eV, and is negative since it favours the minority spin.", "This is the lowest state found from 19 collinear starts. The list's distances and energies, per Fe, are from rougher runs with fewer k-points, on the structure relaxed from parallel spins. With the two compared states relaxed and with the full k-points, the best other state lies 71 meV per Fe higher. The list leaves out further states, from +210 up.", "The ground state leaves out spin–orbit coupling, which is strong on Rh, and can change or remove the moments, and with them the order and any gap."]}}